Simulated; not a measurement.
{"formula": "Pb5S2I6", "space_group": "C2/m", "property": "an insulator's quasiparticle gap, as photoemission measures it", "method": {"name": "G₀W₀, starting from the crystal as relaxed in r²SCAN+rVV10", "program": "dft", "settings": {"start": "HSE06"}, "as_run": ["G₀W₀ from HSE06, by the DFT code, on the structure that r²SCAN+rVV10 relaxed in the DFT code, with the screening's full dependence on frequency and without spin–orbit coupling or phonons."], "by_quantity": ["band gap, least direct gap: G₀W₀ from HSE06"], "in_general": "One step of many-body perturbation theory corrects a starting functional's band edges for screened exchange and correlation. Excitons, phonons and spin–orbit coupling, which usually lower absorption edges, are left out. Started from r²SCAN it averaged 0.1 eV above 24 simple solids' measured gaps, and started from HSE06 0.3, scattering by 0.2. From r²SCAN, shallow filled d levels left gaps too narrow, by 1.4 eV in CuCl and 0.5 in ZnO, probably partly because our basis is incomplete. The DFT code calculates the quasiparticle levels. Our own scripts extrapolate them in plane waves and k-points, interpolate the corrections onto the crystal's denser bands, and for heavy atoms may estimate spin–orbit coupling from its effect in r²SCAN."}, "notes": ["G₀W₀ from HSE06, by the DFT code, on the structure that r²SCAN+rVV10 relaxed in the DFT code, with the screening's full dependence on frequency and without spin–orbit coupling or phonons."], "caution": "Some of these results are doubtful; see the notes after them.", "structure": {"cell": {"a": 14.4, "b": 4.451, "c": 14.642, "beta": 98.04}, "sites": [["Pb", "2a", 0, 0, 0], ["Pb", "4i", 0.127, 0, 0.4637], ["Pb", "4i", 0.216, 0, 0.7606], ["S", "4i", 0.281, 0, 0.5951], ["I", "4i", 0.1193, 0, 0.2036], ["I", "4i", 0.3633, 0, 0.0645], ["I", "4i", 0.4268, 0, 0.3557]], "relaxed_in": "r²SCAN+rVV10", "starting_structure": "a measured one from the Crystallography Open Database"}, "values": {"band_gap_by_G₀W₀_from_HSE06_in_eV": 2.9, "least_direct_gap_by_G₀W₀_from_HSE06_in_eV": 2.9, "excess_of_the_least_direct_gap_over_the_band_gap_by_G₀W₀_from_HSE06_in_eV": 0}, "notes_on_the_results": {"notes": ["Band gap by G₀W₀: 2.90 eV, direct, at the zone-boundary point k = (1, 0, 0). Here k is in the reciprocal axes of the conventional cell.", "In HSE06, G₀W₀'s two edge states lie 2.46 eV apart. With bare exact exchange in place of HSE06's exchange and correlation they would lie 7.5 eV apart, so screening takes back 4.6 eV. The quasiparticles' weights Z are 0.78 at the top and 0.81 at the bottom.", "Convergence: 15 k-points, with the screening and the empty bands cut off at 100 eV, give an unconverged 2.77 eV. Extrapolating the mesh, from 5 and 15 points, changes that by −0.02 eV. Extrapolating the basis, by runs with harder PAW files and cutoffs of up to 260 eV on a coarser mesh, from r²SCAN, and by a remainder that is fitted to higher cutoffs in small cells, changes it by +0.14 eV. An edge lies between the mesh's points, where the correction is interpolated. The numerical error is about ±0.08 eV, mostly from the basis.", "Spin–orbit coupling narrows r²SCAN's gap by 0.52 eV."], "on_the_method": {"caveats": ["An edge lies between the mesh's points, where the correction is interpolated. The numerical error is about ±0.08 eV, mostly from the basis."], "uncertainty_of_the_calculation": {"band gap": "0.08 eV"}}}, "run_times": {"this_calculation": ["G₀W₀@HSE06 quasiparticle energies with their ground state (13 atoms, 5 k-points, 1,147 bands, 100 eV screening cutoff): 33 s on 16 vCPUs (Intel Xeon).", "G₀W₀@HSE06 quasiparticle energies with their ground state (13 atoms, 15 k-points, 1,147 bands, 100 eV screening cutoff): 68 s on 60 vCPUs (AMD EPYC).", "G₀W₀@r²SCAN quasiparticle energies with their ground state, 2 runs (13 atoms, 3 k-points): 22 s (1,147 bands, 100 eV screening cutoff) and 39 s (1,247 bands, 105 eV screening cutoff) on 4 vCPUs (Intel Xeon).", "G₀W₀@r²SCAN quasiparticle energies with their ground state (13 atoms, 3 k-points, 2,348 bands, 165 eV screening cutoff): 99 s on 16 vCPUs (Intel Xeon).", "G₀W₀@r²SCAN quasiparticle energies with their ground state (13 atoms, 3 k-points, 4,535 bands, 260 eV screening cutoff): 1.9 min on 60 vCPUs (AMD EPYC).", "r²SCAN+rVV10 single point with band energies (13 atoms, 24 k-points, bands at 4 k-points): 9 s on 4 vCPUs (Intel Xeon).", "r²SCAN single point, 2 runs (13 atoms): 9 s (24 k-points) and 20 s (80 k-points) on 4 vCPUs (AMD EPYC).", "r²SCAN single point with band energies (13 atoms, 24 k-points, bands at 63 k-points): 8 s on 16 vCPUs (AMD EPYC).", "r²SCAN single point with band energies (13 atoms, 24 k-points, bands at 10 k-points): 10 s on 4 vCPUs (AMD EPYC).", "r²SCAN+SOC single point with band energies (13 atoms, 24 k-points, with a search for the band edges over many further k-points): 16 s on 16 vCPUs (AMD EPYC).", "Together these used 3.9 vCPU-hours."]}}